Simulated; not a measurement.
{"formula": "Ca2LuRuO6", "space_group": "C2/m", "property": "magnetic ground state among collinear orders", "method": {"name": "r²SCAN", "program": "dft", "known_error": "On insulators without a U in our tests, it told rightly whether a magnet has a net moment or is an antiferromagnet in 124 of 135, missed measured ordered moments by 0.4 μB on average, and gave an order to 9 of 22 that really have none. Its competing phases and elements may have used any of our builds. Put on one zero, their energies agreed within 0.13 meV per atom in nine of ten, but about one magnetic run in fifty ended in another state."}, "notes": ["The moments are spins alone, and a site's is that within a sphere whose radius is about 0.4 of its atom's shortest bond. That holds only a third to three quarters of a 4d or 5d ion's spin.", "A label such as O1 counts that element's sites, in the structure's order."], "caution": "Some of these results are doubtful; see the notes after them.", "values": {"magnetic_order": "antiferromagnetic", "kind_of_order_is_decided_in_this_method": true, "net_moment_μB_per_formula_unit": 0.0, "site_moments_μB": {"Ru": [1.59, -1.59], "O1": [0.12, -0.12], "O2": [0.1, -0.1]}, "list_of_orders": [{"order": "the ground state's order (spins opposed in half of the Ru–Ru pairs at 5.57 Å, all at 5.63 Å and half at 5.67 Å)", "energy_meV_per_magnetic_atom": -33}, {"order": "spins opposed in half of the Ru–Ru pairs at 5.57 Å, none at 5.63 Å and half at 5.67 Å", "energy_meV_per_magnetic_atom": -30}, {"order": "spins opposed in all of the Ru–Ru pairs at 5.57 Å, none at 5.63 Å and all at 5.67 Å", "energy_meV_per_magnetic_atom": -28}, {"order": "spins opposed in all of the Ru–Ru pairs at 5.57 Å, all at 5.63 Å and none at 5.67 Å", "energy_meV_per_magnetic_atom": -23}, {"order": "parallel spins", "energy_meV_per_magnetic_atom": 0}]}, "structure": {"cell": {"a": 9.601, "b": 5.647, "c": 5.627, "beta": 124.39}, "sites": [["Ca", "4i", 0.247, 0, 0.7229], ["Lu", "2a", 0, 0, 0], ["Ru", "2d", 0, 0.5, 0.5], ["O", "4i", 0.2673, 0, 0.1566], ["O", "8j", 0.0623, 0.2598, 0.3277]], "relaxed_in": "r²SCAN", "starting_structure": "a calculated one, made by putting other elements into a structure from the Materials Project or the Crystallography Open Database and relaxing it with the learned potential PET-OMat"}, "ground_state": {"method": "r²SCAN", "program": "dft", "energy_above_hull_meV_per_atom": 26}, "notes_on_the_results": {"notes": ["By their coarse meshes of k-points, the list's energies can be several meV off.", "The crystal lies 26 meV per atom above another structure of this formula, one from OQMD in space group P2_1/c.", "Spins are opposed in half of the Ru–Ru pairs at 5.57 Å and in all at 5.63 Å. The spins form alternating (1 1 −1) layers, 4.0 Å apart.", "This is the lowest state found from seven collinear starts. The list's distances and energies, per Ru, are from rougher runs with fewer k-points, on the structure relaxed from parallel spins. With the full k-points, and relaxed only where that promised a gain, this state lies 33 meV per Ru below parallel spins. Relaxing this order promised next to no gain, so its structure is the one to which the parallel start relaxed. The list leaves out further states, from −21 up.", "Without a U, the gap in r²SCAN of a compound with moments on an open d shell can be several times too narrow.", "The ground state leaves out spin–orbit coupling, which is strong on Ru, and can change or remove the moments, and with them the order and any gap."]}}